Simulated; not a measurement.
{"formula": "K2Ca6Si4O15", "space_group": "P2/c", "property": "point defect", "of": {"defect": "Ca vacancy", "site": ["Ca", "2e", 0, 0.7034, 0.25]}, "method": {"name": "HSE06 supercell at one k-point, with the atoms held where r²SCAN left them after a search in PBEsol, and corrected for its size", "program": "VASP 6.6.1, with our DFT code for the band gap and the permittivities, and pydefect 0.10.1 for the correction", "known_error": "This sort of defect wasn't checked systematically, but donors' levels deeper than 0.1 eV were 0.3 eV from measured ones on average, and anion vacancies' 0.5 eV; it binds localised holes less deeply than our study in r²SCAN, by up to 2 eV in the widest gaps."}, "notes": ["Only the nearest neighbours are listed, so longer bonds may be left out.", "The remaining notes are on the crystal's structure and ground state.", "The gap in r²SCAN is typically 20 to 30% too narrow, by our tests."], "caution": "Some of these results are doubtful; see the notes after them.", "values": {"host_band_gap_eV": 6.66, "stable_charges": [0, -1, -2], "further_charges_may_be_stable": true, "transition_levels": [{"charges": "0/-1", "above_valence_band_eV": null, "below_conduction_band_eV": null}, {"charges": "-1/-2", "above_valence_band_eV": null, "below_conduction_band_eV": null}]}, "structure": {"cell": {"a": 7.381, "b": 5.544, "c": 17.156, "beta": 90.33}, "sites": [["K", "4g", 0.0265, 0.2474, 0.417], ["Ca", "2e", 0, 0.7034, 0.25], ["Ca", "2f", 0.5, 0.6505, 0.25], ["Ca", "4g", 0.2455, 0.261, 0.5909], ["Ca", "4g", 0.4898, 0.2342, 0.4194], ["Si", "4g", 0.2241, 0.2114, 0.2369], ["Si", "4g", 0.2673, 0.2492, 0.9341], ["O", "2e", 0, 0.2574, 0.25], ["O", "4g", 0.0726, 0.252, 0.8876], ["O", "4g", 0.2464, 0.072, 0.7156], ["O", "4g", 0.2751, 0.0256, 0.9979], ["O", "4g", 0.2732, 0.3903, 0.1646], ["O", "4g", 0.2935, 0.4937, 0.9867], ["O", "4g", 0.3224, 0.3141, 0.3129], ["O", "4g", 0.4473, 0.2075, 0.8806]], "relaxed_in": "r²SCAN", "starting_structure": "a calculated one from the Open Quantum Materials Database"}, "ground_state": {"method": "r²SCAN", "program": "our DFT code", "energy_above_hull_meV_per_atom": 0, "magnetic_order": "none"}, "notes_on_the_results": {"notes": ["Charges from +2 to −2 were calculated, in a supercell of 108 atoms whose images lie 9.2 Å apart. There, at one mean-value k-point, away from Γ, VASP relaxed 27 defect structures with PBEsol, and then, with r²SCAN, the best at each charge that the defect held. A relaxation stops, often at its first step in the second functional, once it is predicted to gain under 4 meV more in the first or 8 meV in the second, and that gain is counted. One that runs out of steps may have up to 50 meV left. The size correction (after Kumagai and Oba) uses a static permittivity of 8.8 to 10.5 by axis. Of three sites it is on the one that is lowest at a charge of −2, by 0.44 and 0.95 eV in PBEsol. Its other charges were started only there, and on another site its levels may differ. Of the four sites that Ca has, only three were calculated.", "VASP then ran HSE06 on four of the defect's structures and on the perfect cell, with the atoms held. Those are the states that were stable in r²SCAN or might become so, and the hybrid hasn't tested any other charge. The valence-band top is the perfect cell's highest level, moved by r²SCAN's step from its k-point to the true top, and the gap of 6.7 eV is HSE06's by our DFT code.", "A hybrid can put a charge's structures and spins in another order than r²SCAN does, and tends to favour bonds between anions. So any other one that r²SCAN had relaxed was to be repeated too, if by r²SCAN's differences of energy it would come within 0.2 eV of being stable in HSE06, within 0.5 eV at a charge that HSE06 hadn't yet run, or within 0.8 eV where it has more such bonds than r²SCAN's choice. One such state at a charge of +2 was left out, since r²SCAN holds its carriers only loosely. It may be stable all the same. No other came so near.", "As the Fermi level rises through the gap, the defect's charge goes from 0 to −1, then −2.", "At a charge of −2, its 5 nearest O (at first 2.28 to 2.47 Å away) move about 0.3 Å outwards. At a charge of −1, with one unpaired electron and 66% of the atoms' spin on one O, its 5 nearest O (at first 2.28 to 2.47 Å away) move by 0.1 to 0.4 Å outwards. At a charge of 0, one O atom nearby moves 1.7 Å towards the site, and then has 1 Si at 1.59 Å and 2 Ca at 2.37 to 2.40 Å, while one other O atom moves 1.5 Å, and two O have formed a bond of 1.52 Å.", "At a charge of +1, HSE06 leaves a force of 1.4 eV/Å, net of any in the perfect cell, on an atom of a localised state that misses being stable by 0.09 eV, so that state might gain up to some tenths of an eV by relaxing.", "At a charge of +2 at least one starting structure didn't settle, or rearranged the whole cell, and is left out. At a charge of 0 or above, the vacancy's holes can bond the anions around it in many ways. So further starting structures brought those anions together, or moved one towards the empty site. The most promising new structures, if any, were also relaxed in r²SCAN, and count where it finds them clearly lower. A still lower one isn't ruled out.", "The study in r²SCAN has these doubts, which the hybrid hasn't tested. With the Fermi level at the valence-band top, K on Ca's site and a distant vacancy of K together cost 1.3 eV less, so there this vacancy may turn into such a pair.", "The charge −1 is stable by only 0.05 eV, which is within this method's error, so it may not be stable at all. HSE06 often makes so wide a gap too narrow, by a few tenths of an eV or, in the widest, by over 2 eV, so levels may lie further from one edge or both than is given, and one just inside the true gap may be missed.", "Separate calculations, on this crystal or similar ones, suggest that, at a charge of 0, the vacancy may have a lower structure than this search found, in which an atom of another element has left its own site for the empty one. So the values that this is estimated to change most aren't given, and others may be off by some tenths of an eV. The other values and notes are for the structures that were found, which may persist behind a barrier that wasn't calculated."]}, "run_times": {"this_property": ["Our DFT code, r²SCAN single point (54 atoms, 12 k-points): 25 s on 4 vCPUs (AMD EPYC).", "Our DFT code, HSE06 single point with band energies (54 atoms, 8 k-points, bands at 3 k-points): 7.2 min on 16 vCPUs (AMD EPYC).", "Our DFT code, r²SCAN single point with band energies (54 atoms, 24 k-points, bands at 4 k-points): 17 s on 16 vCPUs (AMD EPYC).", "Our DFT code, r²SCAN DFPT Γ-point phonons, permittivity and Born charges with their ground state (54 atoms, 12 k-points, further k-points of its own for the field's response): 3.1 min on 16 vCPUs (AMD EPYC).", "pydefect, finite-size charge corrections, 31 runs: 2 to 9 s each on 4 vCPUs, summing to 2.0 min.", "Its runs, timed or not, include those on the perfect crystal, and the semilocal search for the defect's structures."]}}